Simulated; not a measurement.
{"formula": "Fe3CoAl4", "space_group": "P4/mmm", "property": "surface energy and work function", "of": {"face": "(0 0 1)", "terminations": ["Fe, with Al at 1.66 Å, Fe at 3.32 Å, Al at 4.97 Å and Co at 6.43 Å beneath it as cut", "Al, with Fe at 1.66 Å, Al at 3.31 Å and Co at 4.77 Å beneath it as cut"]}, "method": {"name": "r²SCAN on a slab", "program": "dft", "known_error": "In our r²SCAN tests on four faces of Fe and Ni, work functions were 0.25 to 1.0 eV too low, and Fe's mean surface energy matched measurement; other magnets' are untested."}, "notes": ["Those differ slightly, which adds to the error of any difference between the runs, and can by itself fail a check.", "The slab was started in the crystal's magnetic order, and no other was tried at the face.", "The surface stress is rough: in our test on one face of a metal, it went from 0.8 to 1.9 N/m with the mesh and the thickness.", "The moments are sizes, for each element's outermost atoms, however deep those lie. Each is within a sphere whose radius is about 0.4 of its atom's shortest bond, so a change in that bond at the face changes the value by that alone.", "The cut breaks 52.5 Fe–Al (2.56 Å) bonds per nm², for the two new faces together.", "The slab's two sides differ, so its energy and stress are their means, and any pair of numbers is in the order of the terminations.", "The slab is bare and stoichiometric. A learned potential (PET-OMat) chose its cut and starting positions, from which r²SCAN relaxed it, with its middle held. A reconstruction may have been missed, and no other thickness was tried.", "The remaining notes are on the crystal's structure and ground state.", "r²SCAN puts the magnetic metals Cr, Fe and Co too low in energy beside many of their compounds, so one that has been made can seem unstable, most of all where that element is among its competing phases.", "r²SCAN can give a metal moments that are too large, or that the real one lacks, and can choose the wrong order."], "caution": "The crystal's structure or ground state is in some doubt; see the notes after the results.", "structure": {"cell": {"a": 2.761, "c": 12.864}, "sites": [["Fe", "1a", 0, 0, 0], ["Fe", "2g", 0, 0, 0.2579], ["Co", "1b", 0, 0, 0.5], ["Al", "2h", 0.5, 0.5, 0.1291], ["Al", "2h", 0.5, 0.5, 0.3861]], "relaxed_in": "r²SCAN", "starting_structure": "a calculated one from the Alexandria database", "slab": {"atoms": 16, "thickness_A": 12.9, "surface_cell": {"a": 3.9, "b": 3.9, "gamma": 90.0}}}, "values": {"mean_surface_energy_J_per_m2": 2.66, "work_function_eV": [4.3, 4.33], "mean_tensile_surface_stress_averaged_over_directions_N_per_m": 1.6, "outer_atoms_move_out_from_slab_middle_A": [{"Fe": 0.06}, {"Al": -0.02}], "moment_within_spheres_of_topmost_atoms_μB": [{"Fe": 2.92, "Co": 0.68}, {"Fe": 2.23, "Co": 0.68}], "their_moment_within_spheres_in_the_crystal_μB": [{"Fe": 2.19, "Co": 0.67}, {"Fe": 2.14, "Co": 0.67}]}, "ground_state": {"method": "r²SCAN", "program": "dft", "energy_above_hull_meV_per_atom": 15, "magnetic_order": "antiferromagnetic"}, "notes_on_the_results": {"notes": ["Another cut of this face gives 2.67 J/m², as the mean of its two sides.", "The remaining notes are on the crystal's structure and ground state.", "Against the structure on which the magnetic orders were first compared, the lowest one's relaxation strains the crystal by up to 6.5% and shifts atoms by up to 0.07 Å."]}, "run_times": {"this_property": ["The learned potential PET-OMat, first guess at the structure, which DFT may not use (16 atoms): 15 s on 4 vCPUs (Intel Xeon).", "The learned potential PET-OMat, screening and relaxations of candidate slabs, 4 runs: from 39 s (at most 96 atoms, 1 face) to 2.8 min (at most 96 atoms, 11 faces) on 16 vCPUs (AMD EPYC), summing to 6.0 min.", "r²SCAN relaxation in a fixed cell, 2 runs (spin-polarised, cell with vacuum, 6 steps): 20 s (16 atoms, 100 k-points) and 3.2 min (96 atoms, 21 k-points) on 16 vCPUs.", "r²SCAN single point, 2 runs (spin-polarised): 2.3 min (96 atoms, 40 k-points, cell with vacuum) and 3.0 min (16 atoms, 1,240 k-points) on 16 vCPUs (AMD EPYC).", "r²SCAN single point, 2 runs (16 atoms, spin-polarised): 53 s (196 k-points, cell with vacuum) and 61 s (1,176 k-points) on 4 vCPUs (Intel Xeon).", "r²SCAN relaxation in a fixed cell (16 atoms, 100 k-points, spin-polarised, cell with vacuum, 5 steps): 2.2 min on 16 vCPUs (AMD EPYC).", "r²SCAN single point (16 atoms, 196 k-points, spin-polarised, cell with vacuum): 90 s on 16 vCPUs (AMD EPYC).", "r²SCAN relaxation in a fixed cell (64 atoms, 21 k-points, spin-polarised, cell with vacuum, 5 steps): 1.9 min on 16 vCPUs (AMD EPYC).", "r²SCAN single point, 2 runs (spin-polarised): 75 s (16 atoms, 1,200 k-points) and 1.9 min (64 atoms, 50 k-points, cell with vacuum) on 16 vCPUs.", "Together these used 6.4 vCPU-hours.", "These runs were for 4 cuts of its faces together."]}}